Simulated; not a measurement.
{"subject": "a clean grain boundary", "material": "Ti (hcp)", "boundary": "(31-43) twin boundary", "method": "Plane-wave PAW DFT in our DFT code, at 0 K, without vibrations or spin–orbit coupling, with r²SCAN from a ferromagnetic start, as it made the boundary magnetic. The cell is a periodic bicrystal of 80 atoms, with two equivalent boundaries about 13 Å apart. r²SCAN relaxed its atoms (to 0.01 eV/Å, from a shaken start in place of the program's test for saddles) and its third vector, with the other two held at r²SCAN's bulk lattice. The boundary's energy is the bicrystal's excess over the perfect crystal, on the same k-points in the plane. The work of separation is the energy to part one boundary into two faces in the same repeat, so it has no plastic work and no larger reconstruction. The faces are as the cut leaves them, and may keep part of the boundary. r²SCAN relaxed the faces on a coarser mesh, and their energy is on the bicrystal's. The values in PBEsol and RPBE are single points on r²SCAN's structures, scaled evenly to each method's own bulk volume. The bicrystal's mesh has 64 k-points, a Gaussian smearing of 0.15 eV is extrapolated to none, and the smooth cutoff's middle is 450 eV in r²SCAN, 450 eV in PBEsol and 450 eV in RPBE. The search for lower electronic states was on for these energies.", "search": "Potentials only proposed the structures. 2,665 trials, many with annealing, varied the grains' slide and the boundary's number of atoms, in repeats of up to 2 coincidence cells. Most ran on the learned potential NEP89, and the learned potential PET-MAD ranked the best. The first two searches, which were independent, did not end on the same energy. r²SCAN relaxed 4 candidates, and this is the lowest that ended soundly, or the simplest within 0.003 J/m² plus 0.7% of it. The cut is the weakest that the potential found among 67 flat and wavy ones, with the two weakest compared in r²SCAN.", "lab_check": "This sort missed its lab check, of clean boundaries in metals. The median of three of our higher-energy boundaries stood for a polycrystal. The energies were measured hot, and ours are at 0 K. Works of separation are unchecked.", "our_tests": "These are of samples from all our crystals. Of 62 boundaries searched again, about three times as long and from other seeds, 4 fell by 3 to 5% in energy and no other by over 1%. In 30, grains 1.7 times as thick changed the energy by 1.3% on average (at most 6.5%), and the excess volume by 0.03 Å (10% of its mean). Relaxing 13 again, with no symmetry and the program's own tolerances and test for saddles, left 12 within 0.5%, while one grain of the other transformed. On six, VASP's r²SCAN was within 3% of our DFT code's in the work of separation, and in the energy within 4%, or 0.003 J/m² for a twin of 0.02.", "doubts": ["In our r²SCAN single points the ω phase lies about 15 meV an atom below hcp, so an ω-like core would be favoured.", "Some of these results are doubtful; see the notes after them."], "geometry": {"relation": "The upper grain is the lower one turned by 180° about the boundary's normal.", "disorientation_deg": 56, "lower_grain's_directions": {"x": "[2-1-1-3]"}, "r²SCAN_lattice_constants_A": [2.936, 2.936, 4.638], "in_series": ["twins by 180° about the boundary's normal"]}, "boundary_energy_J_m2": {"r²SCAN": 0.69, "PBEsol": 0.671, "RPBE": 0.686}, "work_of_separation_J_m2": {"r²SCAN": 3.48, "PBEsol": 3.81, "RPBE": 3.06}, "agreement": "The methods agree on the sign of the boundary's energy, and span 3% of r²SCAN's value. The methods agree on the sign of the work of separation, and span 22% of r²SCAN's value.", "r²SCAN_plain_faces": {"about": "r²SCAN relaxed the perfect crystal's slab, 14 Å thick or more and in its smallest repeat, at the flat cut on this plane that the potential found weakest. Where the grains' planes differ, it's the mean of their two slabs. The work to those faces is the work of that cleaving less the boundary's energy.", "work_of_cleaving_the_perfect_crystal_J_m2": 4.17, "work_of_separation_to_those_faces_J_m2": 3.48}, "r²SCAN_form": {"about": "A bond joins atoms within 3.52 Å. An atom is disturbed if its nearest shells, of twelve or more atoms, lie, as a root mean square, over a tenth of the shortest bond from their places in either grain. A hole's radius is the distance from its middle to the nearest nucleus. Counts are for one boundary.", "excess_volume_A3_per_A2": 0.17, "repeat_in_coincidence_cells": 1, "repeat's_area_A2": 54.0, "the_boundary's_plane_is": "a glide plane", "disturbed_atoms_per_nm2": 44.5, "net_bonds_missing_per_nm2": 1.9, "bonds_cut_in_separation_per_nm2": 50.0, "shortest_distances_A": {"bicrystal": {"Ti–Ti": 2.62}, "bulk": {"Ti–Ti": 2.87}}, "roomiest_hole's_radius_A": {"bicrystal": 2.04, "bulk": 2.05}}, "r²SCAN_sites": {"about": "The 12 most disturbed of the boundary's unlike sites, and then the bulk's.", "columns": ["element", "height_over_the_boundary_A", "in_each_repeat", "bonds", "shortest_bond_A", "mean_bond_A", "voronoi_volume_A3", "moment_muB"], "rows": [["Ti", 0.74, 2, 11, 2.66, 2.9, 16.9, -0.01], ["Ti", 0.55, 2, 11, 2.62, 2.88, 16.8, -0.15], ["Ti", 0.67, 2, 13, 2.79, 3.01, 18.3, 0.24], ["Ti", 1.84, 2, 11, 2.62, 2.89, 17.1, -0.1], ["Ti", 0.76, 2, 12, 2.77, 3.05, 19.3, 0.87], ["Ti", 1.95, 2, 13, 2.67, 3.03, 18.4, 0.25], ["Ti", 2.56, 2, 12, 2.7, 2.93, 16.9, 0.19], ["Ti", 1.72, 2, 12, 2.67, 2.95, 17.7, -0.51], ["Ti", 2.94, 2, 12, 2.68, 2.91, 17.1, -0.13], ["Ti", 3.82, 2, 11, 2.63, 2.88, 17.2, -0.08], ["Ti", 4.14, 2, 13, 2.79, 2.99, 17.9, -0.01], ["Ti", 2.93, 2, 12, 2.77, 2.94, 17.8, 0.1], ["Ti", "bulk", null, 12, 2.87, 2.9, 17.3, 0.0]]}, "r²SCAN_other_forms": [{"repeat_in_coincidence_cells": 1, "boundary_energy_J_m2": 0.695, "excess_volume_A3_per_A2": 0.23}, {"repeat_in_coincidence_cells": 1, "boundary_energy_J_m2": 0.707, "excess_volume_A3_per_A2": 0.18}], "r²SCAN_structure": {"about": "The relaxed bicrystal, in Cartesian Å. One boundary lies at z = 13.00, and the other at about 0.", "cell": [[5.489, 0.0, 0.0], [1.564, 9.83, 0.0], [0.0, 0.0, 26.002]], "atoms": ["Ti 5.69 1.51 0.55", "Ti 2.90 2.22 0.67", "Ti 5.31 9.35 0.74", "Ti 4.91 4.28 0.76", "Ti 2.26 5.37 1.72", "Ti 4.60 7.03 1.84", "Ti 1.90 8.01 1.95", "Ti 1.80 0.36 2.56", "Ti 1.22 3.05 2.93", "Ti 4.54 1.11 2.94", "Ti 3.96 3.79 3.46", "Ti 5.91 5.89 3.82", "Ti 5.14 8.60 4.14", "Ti 3.13 6.58 4.23", "Ti 2.33 9.23 4.93", "Ti 2.73 1.55 5.03", "Ti 5.47 2.22 5.41", "Ti 1.99 4.27 5.51", "Ti 4.70 4.89 6.15", "Ti 1.16 6.99 6.32", "Ti 3.93 7.75 6.68", "Ti 4.32 0.02 6.85", "Ti 1.54 0.65 7.50", "Ti 3.54 2.69 7.60", "Ti 0.80 3.37 7.97", "Ti 2.77 5.51 8.07", "Ti 1.96 8.16 8.77", "Ti 5.44 6.14 8.87", "Ti 4.67 8.85 9.18", "Ti 5.05 1.12 9.54", "Ti 4.48 3.81 10.06", "Ti 2.31 1.87 10.07", "Ti 1.73 4.55 10.44", "Ti 3.19 6.74 11.05", "Ti 5.98 7.72 11.16", "Ti 2.83 9.37 11.28", "Ti 4.11 0.64 12.24", "Ti 5.27 5.40 12.26", "Ti 0.63 2.70 12.33", "Ti 3.32 3.41 12.45", "Ti 1.36 8.32 13.55", "Ti 4.16 7.61 13.68", "Ti 1.75 0.48 13.75", "Ti 2.15 5.55 13.76", "Ti 4.79 4.46 14.72", "Ti 2.45 2.80 14.85", "Ti 5.16 1.82 14.95", "Ti 5.26 9.47 15.56", "Ti 5.83 6.78 15.93", "Ti 2.52 8.72 15.94", "Ti 3.09 6.04 16.46", "Ti 1.14 3.94 16.82", "Ti 1.92 1.23 17.14", "Ti 3.92 3.25 17.23", "Ti 4.73 0.60 17.93", "Ti 4.32 8.28 18.03", "Ti 1.58 7.61 18.41", "Ti 5.07 5.56 18.51", "Ti 2.36 4.94 19.15", "Ti 5.90 2.84 19.32", "Ti 3.12 2.08 19.68", "Ti 2.73 9.81 19.85", "Ti 5.51 9.18 20.50", "Ti 3.51 7.14 20.60", "Ti 6.26 6.46 20.97", "Ti 4.29 4.32 21.07", "Ti 5.09 1.67 21.77", "Ti 1.61 3.69 21.87", "Ti 2.38 0.98 22.18", "Ti 2.00 8.71 22.54", "Ti 2.57 6.02 23.07", "Ti 4.75 7.96 23.08", "Ti 5.32 5.28 23.44", "Ti 3.86 3.09 24.05", "Ti 1.08 2.11 24.16", "Ti 4.23 0.46 24.28", "Ti 2.94 9.19 25.24", "Ti 1.78 4.43 25.26", "Ti 6.42 7.13 25.33", "Ti 3.73 6.42 25.45"]}, "notes_on_the_results": {"doubts": ["The grains are distorted even in their middles (an atom's neighbours lie up to 0.16 Å from their places), so the two boundaries interact. ", "Its other forms may differ from it only in their grains' thickness.", "60% of the cell's atoms fit neither grain, so this is a wide layer, perhaps of another phase, whose energy needn't be a sharp boundary's and may depend on the cell.", "In r²SCAN the bicrystal is spin-polarised.", "In r²SCAN, PBEsol and RPBE the cleaved cell is spin-polarised."]}, "run_times": ["search for the boundary's low forms, on the learned potential NEP89 (in LAMMPS) and the learned potential PET-MAD, 4 runs: 332 to 899 s each on 16 vCPUs (AMD EPYC, Intel Xeon).", "r²SCAN relaxation of the bulk, in our DFT code (2 atoms): 21 s on 16 vCPUs (AMD EPYC).", "r²SCAN relaxation of one form of the boundary, with single points of it and of the perfect crystal, in our DFT code, 3 runs (80 atoms): 349 to 1,103 s each on 16 vCPUs (AMD EPYC, Intel Xeon).", "r²SCAN relaxation of one form of the boundary, with single points of it and of the perfect crystal, in our DFT code, 4 runs (80 to 84 atoms): 23 to 88 s each on one H100.", "r²SCAN single points of the bicrystal and the perfect crystal, in our DFT code, 4 runs (80 to 84 atoms): 129 to 144 s each on one H100.", "search for the weakest cut, on the learned potential PET-MAD, 2 runs (80 atoms): 84 to 90 s each on 16 vCPUs (AMD EPYC).", "r²SCAN relaxation and single point of the cleaved cell, in our DFT code, 5 runs (44 to 80 atoms): 167 to 462 s each on one H100.", "PBEsol relaxation of the bulk, in our DFT code (2 atoms): 16 s on 16 vCPUs (AMD EPYC).", "PBEsol single points of the bicrystal and the perfect crystal, in our DFT code (80 atoms): 33 s on one H100.", "PBEsol single point of the cleaved cell, in our DFT code (80 atoms): 73 s on one H100.", "RPBE relaxation of the bulk, in our DFT code (2 atoms): 20 s on 16 vCPUs (AMD EPYC).", "RPBE single points of the bicrystal and the perfect crystal, in our DFT code (80 atoms): 32 s on one H100.", "RPBE single point of the cleaved cell, in our DFT code (80 atoms): 156 s on one H100.", "search for the perfect crystal's weakest flat cut, on the learned potential PET-MAD (44 atoms): 43 s on 8 vCPUs (AMD EPYC)."]}